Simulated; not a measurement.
{"formula": "K2SrCeTe4", "space_group": "P2/m", "property": "spin–orbit splittings at the band edges", "method": {"name": "r²SCAN with spin–orbit coupling", "program": "dft", "known_error": "In our tests on 11 semiconductors with no atom heavier than tellurium, r²SCAN's split-off energies were typically 5% under the measured ones (in Carrier and Wei, arXiv:cond-mat/0403409), while its gaps are usually too narrow, and its spin splittings have had only one test against measurement (Sakano et al., arXiv:1205.3005)."}, "notes": ["The bands, and so the gap, were made self-consistent with spin–orbit coupling, with no atom moved.", "The crystal has an inversion, which with time reversal keeps every level twofold, so no band's spins are split.", "Coordinates of k are in the reciprocal axes of the conventional cell.", "The remaining notes are on the crystal's structure and ground state.", "r²SCAN leaves the 4f electron of trivalent Ce at the Fermi level, which can make an insulator a metal. A partly filled 4f shell has several states in r²SCAN, and a calculation can end in one that is up to 0.1 eV per atom above the lowest.", "Without spin–orbit coupling, a narrow gap in r²SCAN+rVV10 of a compound of Sb, Te, Hg or Tl can be too wide as well as too narrow.", "With spin–orbit coupling a gap in r²SCAN+rVV10 is usually too narrow, so it needn't be nearer the real one than the gap without."], "caution": "The crystal's structure or ground state is in some doubt; see the notes after the results.", "structure": {"cell": {"a": 8.055, "b": 4.659, "c": 8.475, "beta": 108.25}, "sites": [["K", "1a", 0, 0, 0], ["K", "1e", 0.5, 0.5, 0], ["Sr", "1f", 0, 0.5, 0.5], ["Ce", "1g", 0.5, 0, 0.5], ["Te", "2m", 0.2608, 0, 0.7191], ["Te", "2n", 0.2786, 0.5, 0.2864]], "relaxed_in": "r²SCAN+rVV10", "starting_structure": "a calculated one from the Alexandria database"}, "values": {"r²SCAN_gap_without_the_coupling_eV": 0.58, "r²SCAN_gap_with_the_coupling_eV": 0.39, "valence_top_at": "Γ", "conduction_bottom_at": "zone-boundary point k = (0, 0.5, 0.5)", "valence_spin_splitting_meV": 0, "valence_spin_splitting_coefficient_α_eV_Å": 0, "conduction_spin_splitting_meV": 0, "conduction_spin_splitting_coefficient_α_eV_Å": 0}, "ground_state": {"method": "r²SCAN+rVV10", "program": "dft", "energy_above_hull_meV_per_atom": 43, "magnetic_order": "none"}, "notes_on_the_results": {"notes": ["Without the coupling, the valence edge at Γ has three levels within 247 meV. With it, the second pair of levels there lies 161 meV lower than the first, and the third 640 meV lower. The closest fit to one threefold level has a split-off energy of 532 meV. That doesn't count as a value, since without the coupling another level lies 516 meV lower, and the coupling here may be strong enough to mingle the two.", "Without the coupling, the conduction edge isn't a threefold level that lies clear of the other bands, so it gets no split-off energy.", "The remaining notes are on the crystal's structure and ground state.", "Its Ce comes out tetravalent, with no moment, which is doubtful in a compound without N, O, F or Cl: in our tests Ce was trivalent in all 30 such compounds that had a gap and a measured structure, though most of their formulas ask for that. So the real crystal, if it exists, may have moments on Ce, and then a narrower gap or none, whatever the method's usual error."]}, "run_times": {"this_property": ["r²SCAN single point, 2 runs (8 atoms): 10 s (32 k-points) and 22 s (140 k-points) on 4 vCPUs (Intel Xeon).", "r²SCAN single point with band energies (8 atoms, 80 k-points, bands at 138 k-points): 7 s on 16 vCPUs (Intel Xeon).", "r²SCAN single point with band energies (8 atoms, 80 k-points, bands at 20 k-points): 18 s on 4 vCPUs (Intel Xeon).", "r²SCAN+SOC single point with band energies (8 atoms, 54 k-points, with a search for the band edges over many further k-points): 11 s on 16 vCPUs (Intel Xeon).", "Together these used 8.1 vCPU-minutes."]}}